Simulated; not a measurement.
{"material": "amorphous SiO₂/largely crystalline HfO₂ with an oxide layer of 50% Sm and 50% V", "family": "dipole layers between amorphous silica and largely crystalline hafnia", "design": {"dopant": "Sm", "codopant": "V", "share": 50}, "added_cations_1e14_per_cm2": {"Sm": 3.63, "V": 3.63}, "method": "Learned potentials made this structure. NEP89 quenched the two films, and PET-MAD relaxed them, and then, with every mass set to 25 u, melted the middle of the stack at 5000 K, held it at 3200 K for 4.5 ps, cooled it to 1400 K in 9 ps and then to 100 K, and relaxed it. r²SCAN in our DFT code at 500 eV (PAW, Γ point, dipole correction) then relaxed it for up to 12 steps, towards 0.12 eV/Å. Atoms tagged 0 stayed where the potentials put them, and those tagged 2 moved as one body. The undoped stacks' and crystalline oxides' values were calculated beforehand in our DFT code, with the same PAW files. A threshold shift is the vacuum step of a blank, which is the same stack with a layer of HfO₂, less this stack's. The learned potential is poor for open 4f shells, so it melted Y in place of Sm, and only the DFT relaxation tells the two apart. There Sm is trivalent, with its 4f electrons held in the core, so their levels are left out of the gap.", "check_against_measurements": "This method missed its check: for six elements, differences between mean shifts were 0.32 V off, where 0.25 was allowed and predicting no change gives 0.44. That supports a large change's direction, and not its size. The other quantities are unchecked. No measured shift was compared for Sm. No measured shift was compared for V.", "limits": "There is no silicon channel, gate metal or fixed charge, and the layer was put at the interface by hand. The potentials have no explicit long-range electrostatics. PET-MAD's energies favour large dipoles more than r²SCAN's do, so it probably exaggerates differences between layers. The slab's free faces can set its gap. The melt's height is fixed by an assumed volume for each oxide, which the added thickness mostly repeats.", "note": "This is one small glass. Its step scatters from glass to glass by 0.6 to 1.2 V, depending on the layer, so only the mean of many is a prediction. A state's shares are as our DFT code divides it among the atoms, and another division would give other shares.", "caution": "Some of these results are doubtful; see the notes after them.", "zero_of_the_shifts": "The blank only adds HfO₂ to HfO₂, which should shift nothing, yet its vacuum step lies 0.26 ± 0.05 V from that of the stack with no layer, for an unknown cause. So the zero of these shifts is unsure by about that much, and those from the blank were mostly more negative than the measured ones. This layer's mean shift is negative from the blank and positive from the stack with no layer, so the calculation doesn't show which way it moves a threshold.", "threshold_shift_of_all_cells_V": {"mean": -0.241, "standard_error": 0.066, "cells": 127, "mean_from_the_stack_with_no_layer": 0.026}, "r2SCAN": {"vacuum_step_hafnia_less_silica_eV": -0.428, "slab_gap_eV": 1.966, "highest_filled_state_shares": {"O": 0.93, "Si": 0.0, "Hf": 0.04, "V": 0.02, "Sm": 0.02}, "lowest_empty_state_shares": {"O": 0.29, "Si": 0.01, "Hf": 0.0, "V": 0.68, "Sm": 0.01}, "threshold_shift_V": -0.54, "largest_force_left_eV_per_angstrom": 0.11, "dopants": {"Sm": {"effective_coordination_number": 5.86, "oxygen_bond_angstrom": 2.33, "share_of_its_oxygens_on_Si": 0.21, "share_of_its_oxygens_on_Hf": 0.67}, "V": {"effective_coordination_number": 3.7, "oxygen_bond_angstrom": 1.703, "share_of_its_oxygens_on_Si": 0.33, "share_of_its_oxygens_on_Hf": 0.27}}, "Si_O_Si_bridges": 43, "oxygens_on_one_Si": 10, "O_O_bonds": 0}, "structure_from_the_learned_potentials": {"cell_angstrom": [10.5, 10.5, 30.0], "elements": "O O O Si O O Si O O Si Si Si O O Si Si O Si O Si O Si Si Si O O Si O Si O O O Si Si O O Si O O Si O O Si O O O O O O O O O O Si O Si Si O O Si O O O O O O O O Si O O O O Hf Hf O O O O O O O O Hf Hf O O Hf O O O Hf O O O O Hf Hf O O O O Hf O Hf O O O Hf O Hf Hf O O O O O Hf Hf Hf O O O Hf Hf O O Hf O Hf O O O Hf O Hf O O O O Hf O Hf O O O O O O V O V O O Sm Sm O O V O O O O V O O Sm Sm", "tags": "011011110011110001000010000011011101011110111101000011001110011110001010212112212221211212111111112222111222212212111221122122111222221121122211111111111111111111111111", "positions_angstrom": [[9.99, 1.163, 5.506], [6.604, 1.651, 10.786], [8.212, 5.804, 13.498], [6.334, 0.602, 7.296], [10.101, 8.488, 9.557], [2.847, 2.356, 17.118], [10.115, 4.379, 10.644], [0.871, 10.341, 10.849], [8.33, 4.993, 7.999], [7.31, 4.896, 9.263], [1.205, 2.702, 8.895], [4.732, 8.878, 10.041], [8.642, 10.442, 10.648], [2.225, 1.515, 9.299], [10.016, 8.405, 7.887], [2.273, 7.023, 7.116], [2.165, 5.665, 6.218], [9.402, 9.049, 14.044], [5.89, 4.426, 8.582], [10.462, 2.546, 6.295], [2.137, 4.033, 8.287], [7.879, 7.685, 6.073], [5.088, 4.657, 13.336], [8.198, 4.75, 6.382], [9.816, 9.944, 7.386], [5.176, 10.099, 6.744], [4.969, 8.501, 6.966], [7.59, 0.715, 6.278], [6.295, 2.233, 12.259], [6.574, 6.133, 10.038], [8.616, 7.689, 7.51], [5.048, 3.299, 12.363], [2.227, 5.419, 13.035], [9.968, 9.506, 10.876], [2.608, 6.528, 8.641], [8.501, 4.392, 10.303], [9.007, 10.452, 6.061], [3.679, 5.347, 13.756], [3.867, 5.209, 10.354], [7.102, 0.178, 10.257], [2.93, 1.197, 11.877], [3.49, 7.952, 6.522], [5.153, 6.129, 10.861], [9.75, 8.963, 12.404], [0.677, 5.44, 9.989], [1.163, 5.88, 14.131], [8.546, 9.016, 5.309], [2.085, 3.822, 12.624], [6.987, 0.029, 8.661], [0.841, 7.789, 7.165], [8.214, 6.169, 5.539], [1.482, 3.083, 5.934], [4.49, 7.596, 10.966], [0.73, 6.844, 15.382], [6.249, 7.796, 6.228], [5.566, 3.624, 7.183], [2.319, 5.852, 10.115], [9.444, 0.164, 14.59], [0.344, 2.996, 10.227], [2.477, 4.132, 6.703], [10.492, 2.224, 7.878], [7.622, 3.166, 12.722], [6.004, 9.603, 10.748], [3.42, 9.836, 10.058], [6.015, 4.455, 14.637], [5.664, 2.043, 7.496], [4.088, 3.887, 6.555], [4.992, 8.235, 8.555], [2.338, 0.449, 10.544], [6.736, 4.058, 6.135], [2.137, 6.35, 11.704], [9.41, 3.754, 5.952], [3.625, 0.358, 22.677], [9.209, 0.466, 20.574], [2.213, 5.614, 23.162], [10.445, 4.223, 18.696], [2.464, 9.041, 20.984], [8.834, 2.116, 24.642], [8.835, 9.112, 24.643], [2.501, 5.696, 21.087], [1.098, 0.365, 22.877], [6.349, 3.866, 22.877], [0.776, 9.115, 24.689], [6.574, 5.566, 19.179], [10.129, 0.364, 24.269], [10.419, 7.196, 18.974], [2.59, 7.185, 18.897], [2.214, 9.114, 23.162], [5.354, 0.579, 19.33], [8.834, 5.616, 24.644], [10.401, 2.255, 16.774], [9.143, 3.814, 20.553], [10.351, 2.305, 20.803], [7.702, 5.496, 20.871], [10.261, 5.57, 20.94], [5.038, 5.708, 20.631], [3.833, 7.353, 20.517], [6.734, 1.962, 18.778], [8.877, 7.359, 22.684], [3.584, 9.112, 24.635], [8.877, 0.36, 22.686], [0.775, 2.115, 24.69], [3.809, 6.792, 17.062], [5.101, 7.452, 15.837], [1.167, 5.692, 19.486], [6.35, 0.367, 22.876], [3.624, 3.862, 22.679], [1.096, 3.864, 22.874], [4.877, 7.364, 24.264], [7.634, 7.425, 19.157], [7.465, 9.115, 23.17], [2.212, 2.115, 23.162], [7.651, 9.095, 21.098], [6.023, 2.115, 24.69], [5.501, 3.558, 19.423], [2.584, 0.212, 18.88], [10.496, 0.552, 19.121], [4.876, 0.363, 24.262], [10.129, 3.864, 24.268], [9.221, 4.377, 17.043], [2.936, 2.109, 20.884], [1.099, 7.364, 22.876], [6.35, 7.366, 22.879], [3.855, 3.985, 20.546], [4.877, 3.864, 24.263], [6.024, 5.614, 24.691], [2.523, 4.156, 19.116], [6.534, 9.136, 19.48], [5.562, 2.448, 16.908], [7.464, 2.116, 23.169], [3.582, 2.112, 24.632], [3.584, 5.616, 24.634], [0.777, 5.613, 24.688], [10.129, 7.364, 24.268], [7.813, 0.174, 19.068], [9.134, 7.373, 20.559], [3.626, 7.36, 22.677], [4.986, 9.004, 20.725], [10.135, 9.108, 20.73], [8.874, 3.863, 22.686], [7.464, 5.615, 23.171], [6.024, 9.117, 24.69], [3.685, 0.199, 20.475], [10.192, 5.905, 16.244], [10.162, 9.961, 17.002], [5.71, 5.768, 12.343], [7.496, 5.497, 17.14], [3.788, 2.655, 14.651], [10.109, 4.393, 12.283], [9.567, 0.79, 16.292], [1.36, 1.682, 14.006], [2.611, 2.278, 13.275], [8.011, 3.678, 18.75], [7.701, 2.13, 20.862], [6.982, 6.697, 15.265], [6.888, 2.352, 15.104], [8.825, 3.679, 15.061], [2.023, 7.216, 16.274], [8.766, 4.298, 13.398], [8.012, 8.42, 14.508], [7.924, 1.36, 16.787], [6.219, 1.193, 13.456], [0.101, 8.197, 14.77], [4.028, 3.136, 16.361], [3.969, 4.822, 16.788], [5.161, 7.27, 18.659], [1.344, 2.171, 18.85], [1.006, 9.159, 18.958]]}, "structure_after_r2SCAN": {"cell_angstrom": [10.5, 10.5, 30.0], "elements": "O O O Si O O Si O O Si Si Si O O Si Si O Si O Si O Si Si Si O O Si O Si O O O Si Si O O Si O O Si O O Si O O O O O O O O O O Si O Si Si O O Si O O O O O O O O Si O O O O Hf Hf O O O O O O O O Hf Hf O O Hf O O O Hf O O O O Hf Hf O O O O Hf O Hf O O O Hf O Hf Hf O O O O O Hf Hf Hf O O O Hf Hf O O Hf O Hf O O O Hf O Hf O O O O Hf O Hf O O O O O O V O V O O Sm Sm O O V O O O O V O O Sm Sm", "tags": "011011110011110001000010000011011101011110111101000011001110011110001010212112212221211212111111112222111222212212111221122122111222221121122211111111111111111111111111", "positions_angstrom": [[9.99, 1.163, 5.506], [6.592, 1.664, 10.64], [8.231, 5.545, 13.492], [6.334, 0.602, 7.296], [10.087, 8.445, 9.533], [2.532, 2.026, 16.74], [10.118, 4.301, 10.644], [0.837, 10.311, 10.781], [8.33, 4.993, 7.999], [7.31, 4.896, 9.263], [1.221, 2.683, 8.873], [4.722, 8.862, 10.039], [8.624, 10.409, 10.647], [2.222, 1.461, 9.207], [10.016, 8.405, 7.887], [2.273, 7.023, 7.116], [2.165, 5.665, 6.218], [9.283, 8.83, 13.902], [5.89, 4.426, 8.582], [10.462, 2.546, 6.295], [2.137, 4.033, 8.287], [7.879, 7.685, 6.073], [5.064, 4.577, 13.241], [8.198, 4.75, 6.382], [9.816, 9.944, 7.386], [5.176, 10.099, 6.744], [4.969, 8.501, 6.966], [7.59, 0.715, 6.278], [6.212, 2.166, 12.12], [6.585, 6.138, 10.03], [8.616, 7.689, 7.51], [5.023, 3.281, 12.203], [2.231, 5.382, 12.944], [9.947, 9.462, 10.832], [2.608, 6.528, 8.641], [8.505, 4.366, 10.293], [9.007, 10.452, 6.061], [3.672, 5.286, 13.664], [3.869, 5.214, 10.348], [7.092, 0.161, 10.244], [2.901, 1.152, 11.76], [3.49, 7.952, 6.522], [5.163, 6.126, 10.857], [9.738, 8.821, 12.303], [0.688, 5.377, 10.014], [1.178, 5.73, 14.083], [8.546, 9.016, 5.309], [2.112, 3.83, 12.398], [6.987, 0.029, 8.661], [0.841, 7.789, 7.165], [8.214, 6.169, 5.539], [1.482, 3.083, 5.934], [4.506, 7.59, 10.977], [0.604, 6.635, 15.311], [6.249, 7.796, 6.228], [5.566, 3.624, 7.183], [2.32, 5.844, 10.11], [9.291, -0.077, 14.479], [0.358, 2.932, 10.207], [2.477, 4.132, 6.703], [10.492, 2.224, 7.878], [7.571, 2.992, 12.669], [5.974, 9.612, 10.742], [3.378, 9.768, 9.994], [5.943, 4.297, 14.552], [5.664, 2.043, 7.496], [4.088, 3.887, 6.555], [4.992, 8.235, 8.555], [2.305, 0.392, 10.449], [6.736, 4.058, 6.135], [2.13, 6.395, 11.674], [9.41, 3.754, 5.952], [3.626, -0.191, 22.523], [9.199, -0.125, 20.402], [2.213, 5.066, 23.008], [10.426, 3.705, 18.53], [2.459, 8.502, 20.84], [8.834, 1.567, 24.488], [8.836, 8.563, 24.489], [2.496, 5.156, 20.945], [1.098, -0.184, 22.723], [6.349, 3.318, 22.723], [0.776, 8.567, 24.535], [6.536, 5.019, 19.081], [10.13, -0.184, 24.115], [10.312, 6.536, 18.78], [2.518, 6.649, 18.784], [2.214, 8.566, 23.009], [5.32, 0.067, 19.187], [8.835, 5.068, 24.49], [10.216, 1.682, 16.697], [9.133, 3.28, 20.412], [10.309, 1.745, 20.64], [7.687, 4.954, 20.746], [10.261, 5.012, 20.826], [5.01, 5.202, 20.462], [3.792, 6.854, 20.39], [6.718, 1.443, 18.71], [8.877, 6.81, 22.531], [3.584, 8.564, 24.481], [8.878, -0.189, 22.532], [0.775, 1.567, 24.536], [3.677, 6.503, 16.952], [4.949, 7.242, 15.754], [1.146, 5.137, 19.363], [6.35, -0.182, 22.723], [3.624, 3.313, 22.525], [1.096, 3.316, 22.72], [4.877, 6.816, 24.11], [7.565, 6.887, 19.037], [7.466, 8.567, 23.016], [2.212, 1.567, 23.008], [7.66, 8.566, 20.943], [6.023, 1.566, 24.536], [5.486, 3.03, 19.324], [2.593, -0.363, 18.671], [10.423, -0.014, 18.91], [4.877, -0.185, 24.109], [10.13, 3.315, 24.114], [9.152, 4.06, 16.949], [2.912, 1.565, 20.717], [1.099, 6.815, 22.722], [6.35, 6.818, 22.725], [3.836, 3.461, 20.413], [4.877, 3.316, 24.109], [6.024, 5.066, 24.537], [2.549, 3.648, 18.956], [6.488, 8.612, 19.353], [5.253, 2.157, 16.768], [7.464, 1.567, 23.015], [3.582, 1.564, 24.479], [3.584, 5.067, 24.48], [0.777, 5.065, 24.535], [10.129, 6.815, 24.114], [7.779, -0.374, 18.921], [9.105, 6.82, 20.406], [3.626, 6.812, 22.524], [4.976, 8.491, 20.616], [10.132, 8.522, 20.486], [8.874, 3.314, 22.532], [7.465, 5.067, 23.017], [6.024, 8.568, 24.536], [3.641, -0.349, 20.311], [10.074, 5.616, 16.075], [9.772, 9.393, 16.84], [5.732, 5.733, 12.326], [7.416, 5.068, 17.03], [3.705, 2.508, 14.42], [10.101, 4.19, 12.275], [9.294, 0.331, 16.238], [1.175, 1.755, 13.771], [2.499, 2.256, 13.091], [7.96, 3.245, 18.617], [7.673, 1.592, 20.674], [6.903, 6.49, 15.23], [6.704, 2.09, 15.001], [8.785, 3.333, 15.015], [1.805, 7.11, 16.3], [8.762, 4.042, 13.383], [7.864, 8.225, 14.268], [7.649, 0.967, 16.733], [6.037, 1.033, 13.207], [-0.059, 7.94, 14.638], [3.788, 2.858, 16.181], [3.704, 4.556, 16.578], [5.073, 6.831, 18.508], [1.318, 1.63, 18.697], [0.92, 8.559, 18.536]]}, "notes_on_the_results": {"known_limit": "Where our DFT code holds a lanthanide's 4f shell in the core, it uses pslibrary's PAW files with an added f projector. That projector was set by agreement with VASP, so a repeat in VASP isn't wholly independent. "}, "run_times": ["melt and quench of 2 cells with the learned potential PET-MAD, 64 runs (168 atoms): 2,203 to 5,305 s each on 4 vCPUs (AMD EPYC, Intel Xeon).", "r²SCAN relaxation in our DFT code, 128 runs (168 atoms): 153 to 782 s each on 16 vCPUs (AMD EPYC, Intel Xeon).", "HSE06 single point in our DFT code, 4 runs (168 atoms): 536 to 917 s each on 16 vCPUs (AMD EPYC)."]}